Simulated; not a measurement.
{"formula": "Nd3Ni13B2", "space_group": "P6/mmm", "property": "sound speeds, the Debye temperature, and rough estimates of the thermal conductivity", "method": {"name": "Christoffel's equation for sound, starting from the crystal as relaxed in PBEsol", "program": "dft", "run_in": "PBEsol", "by_quantity": ["Debye temperature, longitudinal speed of sound, transverse speed of sound: PBEsol, from the elastic constants"], "in_general": "The elastic constants, from strained cells in the ground state's own method, give the speeds and the Debye temperature. Cahill's model gives the conductivity of a glass, and Slack's formula a rough one for the crystal, with no scattering calculated and the anharmonicity guessed from Poisson's ratio. In our test on 51 measured crystals, with r²SCAN's elastic constants, Slack's was typically off by a factor of 2.6, either way. The ground state's own program gives the stresses. Our own scripts fit the elastic constants to them, and apply the published formulas.", "caveats": ["Our PAW files hold the 4f electrons of Nd in the core, as those of a trivalent ion, so its 4f moments and levels are left out unless a method treats that shell by name."]}, "structure": {"cell": {"a": 4.958, "c": 10.796}, "sites": [["Nd", "1a", 0, 0, 0], ["Nd", "2e", 0, 0, 0.3282], ["Ni", "3g", 0.5, 0, 0.5], ["Ni", "4h", "1/3", "2/3", 0.3194], ["Ni", "6i", 0.5, 0, 0.1338], ["B", "2c", "1/3", "2/3", 0]], "relaxed_in": "PBEsol", "starting_structure": "a measured one from the Crystallography Open Database"}, "values": {"longitudinal_sound_speed_of_a_polycrystal_in_km/s": 5.56, "shear_sound_speed_of_a_polycrystal_in_km/s": 2.98, "Debye_mean_of_the_sound_speeds_in_km/s": 3.32, "highest_sound_speed_in_any_direction_in_km/s": 5.87, "lowest_sound_speed_in_any_direction_in_km/s": 2.93, "acoustic_impedance_of_a_polycrystal_in_MRayl": 48.9, "Debye_temperature_from_the_elastic_constants_in_K": 423, "least_lattice_thermal_conductivity_at_300_K_by_Cahill's_model_in_W/(m_K)": 1.02, "lattice_thermal_conductivity_at_300_K_by_Slack's_formula_in_W/(m_K)": null}, "notes_on_the_results": {"notes": ["Sound, from the elastic constants by the DFT code's PBEsol: in a polycrystal 5.56 km/s lengthwise and 2.98 in shear, from a bulk modulus of 167 GPa, a shear modulus of 78.1 GPa and a density of 8.80 g/cm³. Its acoustic impedance is 48.9 MRayl.", "The three waves' speeds in km/s are 5.49, 2.93 and 2.93 along a; 5.87, 2.93 and 2.93 along c. Over all directions they range from 2.93 to 5.87.", "Debye temperature: 423 K, from a mean speed of 3.32 km/s, which is over the single crystal's directions and weights the slowest waves most.", "Cahill's model gives 1.02 W/(m K) at 300 K for the conductivity that its lattice would have as a glass, which is roughly the least that it could have.", "In PBEsol it is a metal, whose electrons carry and scatter heat, so Slack's estimate is left out."]}, "run_times": {"this_calculation": ["PBEsol relaxation in a fixed cell for the elastic constants, 3 runs (36 atoms, 507 k-points, spin-polarised): from 3.3 min (5 steps) to 6.8 min (4 steps) on 16 vCPUs, summing to 15 min.", "PBEsol relaxation in a fixed cell for the elastic constants, 2 runs (36 atoms, 507 k-points, spin-polarised, 5 steps): 9.3 to 17 min each on 32 vCPUs.", "Together these used 18 vCPU-hours."]}}